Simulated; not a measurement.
{"formula": "WN2", "space_group": "Fd-3m", "property": "phonon spectrum", "method": {"name": "harmonic phonons by finite displacements in r²SCAN", "program": "The DFT code for the forces and phonopy 4.13 for the interpolation, with our own scripts for the force constants and sums", "known_error": "In our tests of r²SCAN on insulators without moments, the highest optical frequency at Γ, without any longitudinal shift, was typically 1.3% from the measured one (91 crystals) and the entropy at 298 K 1.2% (62), with nine in ten within about 6 and 4%, but one soft polar mode was 30% too low."}, "notes": ["The force constants are from frozen waves at 6 distinct wavevectors, on a superlattice that is at least 17 Å across.", "The LO–TO splitting is from Born charges and ε∞ found by perturbation theory with r²SCAN.", "The sums over the modes are given whether or not the crystal survives to each temperature, and leave out anharmonicity and thermal expansion.", "An instability between the calculated wavevectors could be missed, as could a weak one to a uniform strain.", "The Debye temperature is that of a Debye spectrum with the same mean frequency, and can lie far from the usual one, which rests on the sound waves.", "The dispersion's lines are in the reciprocal axes of the conventional cell, and run from Γ up to the wave that doubles the primitive cell. A point with * is interpolated, which is least sure for the lowest branches, and can make a real mode imaginary. At ζ = 0 the longitudinal modes have their shift for that direction.", "The values leave out spin–orbit coupling."], "caution": "Some of these results are doubtful; see the notes after them.", "values": {"has_imaginary_modes": null, "highest_frequency_cm-1": 1251, "optical_frequencies_at_gamma_cm-1": [69, 69, 69, 302, 302, 302, 346, 346, 346, 372, 372, 655, 655, 655, 1251], "frequencies_at_zone_boundary_cm-1": {"L": [14, 14, 73, 181, 205, 238, 238, 238, 238, 340, 340, 365, 365, 377, 729, 729, 1152, 1225], "X": [28, 28, 206, 206, 207, 207, 213, 213, 279, 279, 358, 358, 373, 373, 794, 794, 1192, 1192]}, "dispersion_cm-1": {"(ζ, 0, 0)": {"ζ = 0": [0, 0, 0, 69, 69, 69, 302, 302, 302, 346, 346, 347, 372, 372, 655, 655, 1080, 1251], "ζ = 1/4*": [21, 21, 57, 86, 86, 104, 293, 293, 294, 349, 349, 350, 367, 374, 684, 684, 1094, 1248], "ζ = 1/2": [27, 27, 112, 125, 125, 166, 273, 274, 274, 349, 353, 353, 358, 376, 741, 741, 1125, 1237], "ζ = 3/4*": [28, 28, 162, 169, 169, 227, 243, 245, 245, 320, 357, 357, 367, 376, 781, 781, 1161, 1218], "ζ = 1": [28, 28, 206, 206, 207, 207, 213, 213, 279, 279, 358, 358, 373, 373, 794, 794, 1192, 1192]}, "(ζ, ζ, 0)": {"ζ = 0": [0, 0, 0, 69, 69, 69, 302, 302, 302, 346, 346, 347, 372, 372, 655, 655, 1080, 1251], "ζ = 1/4*": [30, 40, 69, 91, 96, 139, 275, 290, 300, 341, 347, 362, 366, 372, 683, 711, 1114, 1244], "ζ = 1/2": [27, 78, 130, 137, 146, 215, 234, 269, 294, 318, 323, 366, 369, 383, 739, 806, 1148, 1225], "ζ = 3/4*": [38, 84, 166, 175, 183, 192, 236, 266, 285, 297, 316, 363, 371, 388, 787, 830, 1175, 1206], "ζ = 1": [28, 28, 206, 206, 207, 207, 213, 213, 279, 279, 358, 358, 373, 373, 794, 794, 1192, 1192]}, "(ζ, ζ, ζ)": {"ζ = 0": [0, 0, 0, 69, 69, 69, 302, 302, 302, 346, 346, 347, 372, 372, 655, 655, 1080, 1251], "ζ = 1/8*": [21, 21, 47, 70, 95, 95, 290, 299, 299, 346, 346, 354, 371, 371, 670, 670, 1098, 1249], "ζ = 1/4*": [28, 28, 71, 95, 145, 145, 266, 289, 289, 344, 344, 366, 368, 368, 701, 701, 1129, 1242], "ζ = 3/8*": [22, 22, 73, 144, 195, 195, 234, 270, 270, 342, 342, 366, 366, 374, 723, 723, 1147, 1231], "ζ = 1/2": [14, 14, 73, 181, 205, 238, 238, 238, 238, 340, 340, 365, 365, 377, 729, 729, 1152, 1225]}}, "density_of_states": {"bin_width_cm-1": 100, "percent_of_modes": [14, 15, 22, 27, 0, 0, 1, 8, 2, 0, 0, 6, 5]}, "mean_frequency_cm-1": 399, "mean_frequency_by_element_cm-1": {"W": 215, "N": 492}, "debye_temperature_of_the_mean_frequency_K": 766, "widest_gap_cm-1": 267, "branch_groups": [{"branches": 14, "range_cm-1": [0, 388], "kinetic_energy_percent": {"N": 58, "W": 42}}, {"branches": 2, "range_cm-1": [655, 835], "kinetic_energy_percent": {"N": 94}}, {"branches": 2, "range_cm-1": [1080, 1251], "kinetic_energy_percent": {"N": 98}}], "zero_point_energy_meV_per_atom": 74.3, "vibrational_free_energy_meV_per_atom": {"50 K": 74, "100 K": 71, "200 K": 59, "298 K": 40, "600 K": -54, "1000 K": -232}, "vibrational_entropy_J_per_K_mol_atoms": {"50 K": 2.8, "100 K": 7.1, "200 K": 15.5, "298 K": 22.3, "600 K": 36.7, "1000 K": 48.5}, "isochoric_heat_capacity_J_per_K_mol_atoms": {"50 K": 4.0, "100 K": 8.9, "200 K": 15.4, "298 K": 18.4, "600 K": 22.4, "1000 K": 23.9}, "isochoric_specific_heat_at_298_K_J_per_g_K": 0.261, "mean_on_site_force_constant_N_per_m": {"W": 785, "N": 310}, "rms_displacement_along_one_axis_at_298_K_Å": null, "rms_displacement_along_one_axis_at_0_K_Å": null}, "structure": {"origin_choice": 2, "cell": {"a": 8.504}, "sites": [["W", "8a", 0.125, 0.125, 0.125], ["N", "16c", 0, 0, 0]], "relaxed_in": "r²SCAN", "starting_structure": "a calculated one from the Materials Project"}, "ground_state": {"method": "r²SCAN", "program": "dft", "energy_above_hull_meV_per_atom": 166, "magnetic_order": "none"}, "notes_on_the_results": {"notes": ["The optical frequencies at Γ are without the shift of the longitudinal modes, which takes none above the highest.", "The zone's boundary is listed only where a wave doubles the cell. The softest mode there has 80% of its kinetic energy on W and 20% on N, and moves the atoms mostly across the wavevector. N moves furthest.", "A mode at Γ or on the zone's boundary is too soft, beside the calculation's noise, to be sure of its frequency or that it's real, so the displacements are unsettled and may be far off, and the sums at 50 to 200 K are less sure than the rest.", "The remaining notes are on the crystal's structure and ground state.", "The crystal's relaxation moved far from the starting structure.", "The crystal's relaxation began in space group I-42d with 6 atoms in the primitive cell, and ended within 0.03 Å of the higher symmetry of space group Fd-3m.", "Another structure of this formula, one from the Materials Project in space group P6_3/mmc, lies 59 meV per atom below the crystal.", "At its size, the gap in r²SCAN is typically 20 to 40% too narrow, by our tests, and can be under half the real one."]}, "run_times": {"this_property": ["r²SCAN single point (6 atoms, 8×8×8 k-mesh): 9 s on 4 vCPUs (AMD EPYC).", "r²SCAN single point, 14 runs: from 10 s (6 atoms, 8×8×8 k-mesh) to 44 s (24 atoms, 128 k-points) on 16 vCPUs (AMD EPYC), summing to 7.1 min.", "r²SCAN DFPT permittivity and Born charges with their ground state (6 atoms, 5×5×5 k-mesh, 8×8×8 k-mesh for the density and further k-points of its own for the field's response): 1.9 min on 4 vCPUs (AMD EPYC).", "phonopy, phonon spectrum and thermal properties from given force constants (6 atoms): 2 s on 4 vCPUs (AMD EPYC).", "phonopy, phonon density of states from given force constants (6 atoms): 2 s on 4 vCPUs (AMD EPYC).", "phonopy, phonon dispersion from given force constants (6 atoms): 1 s on 4 vCPUs (AMD EPYC).", "Together these used 2.0 vCPU-hours."]}}